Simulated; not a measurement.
{"formula": "BeBr2", "space_group": "Ibam", "property": "relaxed structure and ground state", "method": {"name": "rev-vdW-DF2", "program": "VASP 6.6.1", "in_general": "The crystal is relaxed with density functional theory in VASP, a plane-wave PAW code, using rev-vdW-DF2, a nonlocal van der Waals functional, with spin. DFT starts from a learned potential's guess (PET-MAD or PET-OMat) where that lies near the starting structure, and from the starting structure too where the guess goes far. A few collinear magnetic orders are tried wherever a moment survives, and the relaxation keeps the starting symmetry unless such an order lowers it. All this is at 0 K, for perfectly ordered crystals, without zero-point energy, spin–orbit coupling or a Hubbard U. VASP gives the energies, forces and stresses, and our own optimiser moves the atoms and the cell, with the stress corrected for the finite cutoff."}, "structure": {"cell": {"a": 5.494, "b": 10.382, "c": 5.541}, "sites": [["Be", "4a", 0, 0, 0.25], ["Br", "8j", 0.2191, 0.1163, 0]], "relaxed_in": "rev-vdW-DF2", "starting_structure": "a measured one from the Crystallography Open Database", "before_relaxation": {"space_group": "Ibam", "cell": {"a": 5.569, "b": 10.405, "c": 5.543}, "sites": [["Be", "4a", 0, 0, 0.25], ["Br", "8j", 0.2142, 0.115, 0]]}}, "values": {"volume_Å3_per_atom": 26.34, "density_g_per_cm3": 3.55, "formation_energy_eV_per_atom": -1.027, "band_gap_eV": 5.09, "least_direct_gap_eV": 5.24, "magnetic_order": "none"}, "measured": ["Measured at an unlisted temperature: a = 5.569 Å, b = 10.405 Å and c = 5.543 Å (Zhurnal Neorganicheskoi Khimii 45, 1619, 2000; COD 1526850). The relaxed volume is 1.6% smaller. In the measured cell, the relaxed fractional coordinates put every atom within 0.03 Å of its measured place."], "notes_on_the_results": {"notes": ["Relaxed BeBr₂: space group Ibam, 6 atoms in the primitive cell, 26.34 Å³ per atom, 3.55 g/cm³", "Neighbours: Be has 4 Br at 2.20 Å [BeBr₄ tetrahedron, angles 102 to 114°]. Br has 2 Be at 2.20 Å (78° apart). The shortest Be–Be distance is 2.77 Å.", "The strongest bonds, judged by their lengths, form chains, and the shortest contact between those is Br–Br at 3.91 Å.", "Formation energy: −1.027 eV per atom, from hcp Be (space group P6_3/mmc) and solid Br₂ (space group Cmce).", "Magnetism: no moments survive from a start with parallel spins.", "Band gap (rev-vdW-DF2): 5.09 eV, indirect, from a point near k = (0.53, 0, 0) to Γ. The least direct gap is 5.24 eV, at Γ. Here k is in the reciprocal axes of the conventional cell."]}, "run_times": {"this_calculation": ["VASP, rev-vdW-DF2 single point (6 atoms, 32 k-points, spin-polarised, light settings): 25 s on 16 vCPUs (Intel Xeon).", "The learned potential PET-OMat, finite-difference Hessian to precondition DFT's relaxation, 2 runs (6 atoms): 8 to 10 s each on 4 vCPUs (AMD EPYC).", "VASP, rev-vdW-DF2 relaxation, 2 runs (6 atoms): 69 s (128 k-points, 3 steps) and 90 s (32 k-points, 5 steps) on 16 vCPUs (AMD EPYC).", "VASP, rev-vdW-DF2 single point with band energies (6 atoms, 72 k-points, bands at 93 k-points): 36 s on 16 vCPUs (AMD EPYC).", "Together these used 60 vCPU-minutes."]}}